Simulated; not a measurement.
{"property": "how strain changes a point defect's energies", "host": "bcc Nb", "formula": "Nb", "defect": "S on a site of Nb", "symbol": "S_Nb", "method": "Plane-wave PAW DFT, in a supercell of 128 sites with 6×6×6 k-points, Methfessel–Paxton smearing of 0.2 eV and the defect's own symmetry, at 0 K and without vibrations, dispersion or spin–orbit coupling. It started on that site and was rattled and relaxed, and no other site was searched. PBEsol relaxed the atoms to 0.005 eV/Å without strain, and to 0.01 at each strain of the series. r²SCAN and RPBE each moved the atoms again, without strain. Each method has its own lattice and elastic constants, and its cutoff's middle is 390 eV in PBEsol, 450 eV in r²SCAN and 390 eV in RPBE. Each relaxed cell was searched for lower electronic states of that symmetry. A strained one starts from the unstrained structure and magnetic order, so another form may come lower under strain. Dipoles come from the stress less the perfect supercell's, averaged over the defect's own symmetry.", "known_error": "On about 4×4×4 k-points the main method (PBEsol, or RPBE in Fe, Co and Ni) missed 63 measured volumes of solutes and vacancies in elemental metals by just over 25% of their mean size on average, with every clear sign right, which narrowly fails a mark that was set beforehand. It was worst in iron and for both vacancies that were checked, whose contractions came out about twice the measured ones. No compound was checked. The series' departures from straight lines depend on the k-mesh, and are unsure.", "definitions": "Strain and stress are positive in tension. The conventional cell's a lies along x and its b in the plane of x and y, and tensors are listed as xx, yy, zz, yz, xz and xy. The elastic dipole is minus the formation energy's slope in the strain, with the atoms' chemical potentials fixed. The relaxation volume is that energy's slope in the pressure, where 1 Å³ is 6.24 meV/GPa. It's the crystal's change of volume at a fixed number of sites. An atom's listed neighbours are only its nearest, and may leave out bonds that are over about a tenth longer. Under biaxial strain the crystal is a film on the named plane with a free face, and under uniaxial stress a bar along the named direction with free sides, both by linear elasticity. Slopes are for the printed orientation under each equivalent plane or direction. The series takes at each sign the one that lowers the energy most, as if the defect could turn.", "notes": ["PBEsol's C44 for niobium is about half the measured one.", "At a biaxial strain of +1% in PBEsol, the defect may have changed its form, as an atom moved 0.38 Å and its energy is 28 meV lower than the stresses account for.", "At a biaxial strain of +2% in PBEsol, the defect may have changed its form, as an atom moved 0.39 Å.", "At a uniaxial strain of +1% in PBEsol, the defect may have changed its form, as an atom moved 0.35 Å."], "host_crystal": {"space_group": "Im-3m", "a_b_c_Å": {"PBEsol": [3.271, 3.271, 3.271], "r²SCAN": [3.303, 3.303, 3.303], "RPBE": [3.329, 3.329, 3.329]}, "volume_per_atom_Å3": {"PBEsol": 17.51, "r²SCAN": 18.02, "RPBE": 18.45}, "bulk_modulus_GPa": {"PBEsol": 182, "r²SCAN": 175, "RPBE": 163}, "elastic_constants_in_PBEsol_GPa": {"C11": 265, "C12": 141, "C44": 15}}, "structure_in_PBEsol": {"point_group_within_0.04_Å": "3m", "in_words": "One S has 1 Nb at 2.48 Å, 3 Nb at 2.64 Å and 3 Nb at 2.88 Å, and lies 0.53 Å from a site of Nb, which in the perfect crystal has 8 neighbours at a mean 2.83 Å.", "nearest_atoms_Å": ["S 0.00 0.00 0.00", "Nb -1.43 1.43 1.43", "Nb -1.30 -1.90 1.30", "Nb -1.30 1.30 -1.90", "Nb 1.90 1.30 1.30", "Nb 1.88 1.10 -1.88", "Nb -1.10 -1.88 -1.88", "Nb 1.88 -1.88 1.10"]}, "Bader_charges_and_volumes_in_PBEsol": "S -1.23 e and 17.8 Å³", "elastic_dipole_eV": {"PBEsol": [-4.6, -4.6, -4.6, 1.6, -1.6, -1.6], "r²SCAN": [-4.0, -4.0, -4.0, 1.4, -1.4, -1.4], "RPBE": [-3.8, -3.8, -3.8, 1.6, -1.6, -1.6]}, "relaxation_volume_Å3": {"PBEsol": -4.0, "r²SCAN": -3.6, "RPBE": -3.7}, "slopes_of_the_formation_energy": {"meV_per_%_of_biaxial_strain": {"(1 1 0), (1 0 1), (0 1 -1)": {"PBEsol": -19, "r²SCAN": -16, "RPBE": -20}, "(1 -1 0), (1 0 -1), (0 1 1)": {"PBEsol": 63, "r²SCAN": 53, "RPBE": 60}}, "meV_per_%_of_strain_under_uniaxial_stress": {"[1 0 0], [0 1 0], [0 0 1]": {"PBEsol": 14, "r²SCAN": 12, "RPBE": 11}}}, "agreement_of_the_methods": "Each of the defect's volumes and slopes has 3 methods. Of the 4 that aren't close to zero, they agree on every sign, and their range is a median 17% of the largest size.", "series_in_PBEsol": {"hydrostatic_pressure": {"volume_change_%": [-1.5, 0.0, 1.5], "pressure_GPa": [2.82, 0.0, -2.65], "defect": {"change_in_formation_energy_meV": [-73, 0, 65], "mean_distance_from_S_to_its_4_nearest_Nb_Å": [2.592, 2.598, 2.604]}}, "biaxial_strain_on_(1 1 0)_unless_another_is_named": {"strain_%": [-2.0, -1.0, 0.0, 1.0, 2.0], "stress_GPa": [-2.98, -1.47, 0.0, 1.09, 1.8], "volume_change_per_unit_strain": 0.49, "defect": {"plane": ["(1 -1 0)", "(1 -1 0)", null, "(1 1 0)", "(1 1 0)"], "change_in_formation_energy_meV": [-169, -80, 0, -72, -89], "mean_distance_from_S_to_its_4_nearest_Nb_Å": [2.583, 2.589, 2.598, 2.595, 2.592]}}, "uniaxial_stress_along_[1 0 0]_unless_another_is_named": {"strain_%": [-1.0, 0.0, 1.0], "stress_GPa": [-1.64, 0.0, 1.69], "volume_change_per_unit_strain": 0.3, "defect": {"change_in_formation_energy_meV": [-27, 0, -17], "mean_distance_from_S_to_its_4_nearest_Nb_Å": [2.596, 2.598, 2.606]}}}, "run_times": ["PBEsol relaxation, in the DFT code (128 atoms): 185 s on 32 vCPUs (AMD EPYC).", "PBEsol relaxation and search for lower states of the perfect supercell, in the DFT code (128 atoms): 96 s on 32 vCPUs (AMD EPYC).", "PBEsol relaxation and search for lower states, in the DFT code, 2 runs (128 atoms): 664 to 933 s each on 32 vCPUs (AMD EPYC, Intel Xeon).", "PBEsol relaxations and searches for lower states under strain of the perfect supercell, in the DFT code, 4 runs (128 atoms): 195 to 1,748 s each on 32 vCPUs (AMD EPYC, Intel Xeon).", "PBEsol relaxations and searches for lower states under strain, in the DFT code, in which at least one calculation stopped for want of memory, 3 runs (128 atoms): 595 to 1,462 s each on 32 vCPUs (AMD EPYC, Intel Xeon).", "PBEsol relaxations and searches for lower states under strain, in the DFT code, 3 runs (128 atoms): 1,168 to 6,623 s each on 32 vCPUs (AMD EPYC).", "PBEsol relaxation and search for lower states, in the DFT code, in which at least one calculation stopped for want of memory (128 atoms): 605 s on 32 vCPUs (AMD EPYC 9755).", "r²SCAN relaxation and search for lower states of the perfect supercell, in the DFT code (128 atoms): 121 s on 32 vCPUs (AMD EPYC).", "r²SCAN relaxation and search for lower states, in the DFT code, in which at least one calculation stopped for want of memory (128 atoms): 985 s on 32 vCPUs (AMD EPYC 9755).", "r²SCAN relaxation and search for lower states, in the DFT code (128 atoms): 1,071 s on 32 vCPUs (AMD EPYC).", "RPBE relaxation and search for lower states of the perfect supercell, in the DFT code (128 atoms): 129 s on 32 vCPUs (AMD EPYC).", "RPBE relaxation and search for lower states, in the DFT code (128 atoms): 1,096 s on 32 vCPUs (AMD EPYC 9755)."]}